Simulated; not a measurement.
{"formula": "CaYCuGa", "space_group": "F-43m", "property": "orbital make-up of the electronic states", "method": {"name": "r²SCAN, with Löwdin's projections of the states", "program": "our DFT code", "known_error": "In our tests on 61 crystals, our DFT code and VASP agreed within 0.05 eV on a centre and 1 point on a share nine times in ten, but another choice of orbitals often changes a share by 10 to 60% of itself, and typically moves a centre by 0.1 eV, or by 0.3 for an early metal's d and 0.7 for a metal's p."}, "notes": ["Our DFT code projects the states on free atoms' orbitals, made orthogonal by Löwdin's method, and our own script averages over energy, so counts and shares are approximate.", "A shell's centre is the mean energy of the middle 80% of its filled states, over all its element's atoms, and its marks are the means around their 10% and 90% points. Its count includes its share of the bonds, so a formally empty shell has one too.", "Energies are from the Fermi level, and states are counted down to −12 eV, or −17 for Y 4d, Ga 4s and Ga 4p. A shell may have gaps between its marks, so its centre is a mean and needn't be a level. Weight in a distant band can pull a mark far out, and the centre too.", "Densities of states are of both spins, and are converged to about 5%, except beside narrow peaks and in dips. Those at the Fermi level are averaged over about 0.1 eV, so beside a steep edge they take in its tail.", "The rest of the states lies in shells that aren't named, such as most elements' outer s, or in no orbital, as between the atoms. Most metals' empty p shells aren't projected on, so their neighbours' counts and shares take in part of that weight.", "The empty d shell of Ca is projected on for the shares, and not for the counts.", "The d shells of Ca and Y are wide enough to take in part of the neighbours' states, so their weight in the filled states and at the Fermi level can be too high."], "structure": {"cell": {"a": 7.092}, "sites": [["Ca", "4a", 0, 0, 0], ["Y", "4b", 0.5, 0.5, 0.5], ["Cu", "4c", 0.25, 0.25, 0.25], ["Ga", "4d", 0.75, 0.75, 0.75]], "relaxed_in": "r²SCAN", "starting_structure": "a calculated one from the Alexandria database"}, "values": {"filled_shells": {"Y 4d": {"electrons_per_atom": 2.2, "centre_eV": -1.79, "lower_mark_eV": -4.8, "upper_mark_eV": -0.3}, "Cu 3d": {"electrons_per_atom": 9.8, "centre_eV": -2.73, "lower_mark_eV": -2.9, "upper_mark_eV": -2.4}, "Ga 4s": {"electrons_per_atom": 1.4, "centre_eV": -6.08, "lower_mark_eV": -6.8, "upper_mark_eV": -3.5}, "Ga 4p": {"electrons_per_atom": 2.9, "centre_eV": -1.47, "lower_mark_eV": -3.6, "upper_mark_eV": -0.3}}, "states_at_the_fermi_level_per_eV_per_atom": 0.61, "mean_states_per_eV_per_atom_in_ranges_from_the_fermi_level": {"−1.5 to 0 eV": 0.69, "−0.3 to 0 eV": 0.56, "0 to 0.3 eV": 0.48, "0 to 1.5 eV": 0.48}, "shares_at_the_fermi_level_percent": {"Ga 4p": 35, "Y 4d": 31, "Ca 3d": 16, "Cu 3d": 6, "Ga 4s": 1, "the rest": 11}, "states_at_the_fermi_level_per_eV_per_atom_of_its_element": {"Ca 3d": 0.38, "Y 4d": 0.76, "Cu 3d": 0.15, "Ga 4s": 0.023, "Ga 4p": 0.84}}, "ground_state": {"method": "r²SCAN", "program": "our DFT code", "energy_above_hull_meV_per_atom": 90, "magnetic_order": "none"}, "notes_on_the_results": {"notes": ["Within 1.5 eV of the Fermi level the density of states, per eV and atom and averaged over about 0.1 eV, is highest (0.82) at −0.85 eV. It stays above half of that from −1.58 to +0.18 eV, which reaches beyond those 1.5 eV. Within 1.5 eV of the Fermi level it is lowest (0.18) at +0.45 eV."]}, "run_times": {"this_property": ["Our DFT code, r²SCAN single point with density of states, 2 runs (4 atoms, 9×9×9 k-mesh, 16×16×16 k-mesh for the density of states): 20 to 21 s each on 4 vCPUs.", "Of these, the runs added for the analysis of the shells (methods run: r²SCAN) used 80 vCPU-seconds.", "Of these, the runs added for the analysis of the Fermi level (methods run: r²SCAN) used 84 vCPU-seconds.", "A calculation may also rest on runs that weren't added for it."]}}